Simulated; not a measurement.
{"formula": "C4H10Cl2FeN2", "space_group": "C2/c", "property": "electronic permittivity and Born charges", "method": {"name": "HSE06 perturbation theory, with the ions held, on the structure from r²SCAN+rVV10, in its magnetic order and averaged over that order's domains", "program": "dft", "known_error": "In our tests of HSE06 on 15 magnetic insulators, beside four in which it gave no value or didn't finish, the electronic permittivity was typically 6% from the measured one, and no crystal's mean error was much over 10%, except in two compounds of Eu, whose values were 20 and 51% too high, but no tested crystal was molecular or hydrogen-bonded."}, "notes": ["The indices and the reflectance, at normal incidence, hold well below the gap and above the vibrations, and the polarisability is by Clausius and Mossotti's relation. A single permittivity is a mean over directions, and the single index and the reflectance follow from the mean electronic permittivity. The principal indices are listed lowest first, and the birefringence is their spread.", "Tensors have x along a and y in the plane of a and b, and a Born tensor is that of the atom at its site's listed position, with a row for each direction of the field. An element's sites are numbered in the structure's order.", "The structure's stability wasn't tested in HSE06.", "The remaining notes are on the crystal's structure and ground state.", "Without a U, the gap in r²SCAN+rVV10 of a compound with moments on an open d shell can be several times too narrow.", "r²SCAN+rVV10 can choose the wrong magnetic order, or give one to a crystal that really has none."], "caution": "Some of these results are doubtful; see the notes after them.", "values": {"electronic_permittivity": 2.67, "refractive_index": 1.63, "principal_refractive_indices": [1.604, 1.629, 1.667], "birefringence": 0.063, "reflectance_below_the_gap": 0.058, "electronic_polarisability_Å3_per_formula_unit": 16.3, "electronic_permittivity_tensor": [[2.58, 0, -0.02], [0, 2.65, 0], [-0.02, 0, 2.78]], "born_charges_e": [{"site": "N", "mean": -0.87, "tensor": [[-0.91, -0.3, -0.09], [-0.28, -0.95, -0.16], [-0.11, -0.19, -0.76]]}, {"site": "H1", "mean": 0.02, "tensor": [[-0.13, -0.05, 0.02], [0, 0.07, -0.04], [0.02, -0.02, 0.1]]}, {"site": "H2", "mean": 0.01, "tensor": [[0.14, 0.03, 0], [0.01, -0.03, 0.07], [0.05, 0.04, -0.08]]}, {"site": "H3", "mean": 0.35, "tensor": [[0.2, 0.14, -0.01], [0.15, 0.35, -0.07], [-0.03, -0.14, 0.5]]}, {"site": "H4", "mean": 0.03, "tensor": [[0.05, 0.09, 0.01], [0.06, -0.03, -0.05], [0.01, -0.08, 0.09]]}, {"site": "H5", "mean": 0.02, "tensor": [[0.04, -0.01, 0.04], [0.02, 0.09, 0.07], [-0.03, 0.11, -0.06]]}, {"site": "Fe", "mean": 2.06, "tensor": [[1.76, 0, 0.22], [0, 1.98, 0], [0.13, 0, 2.43]]}, {"site": "C1", "mean": 0.27, "tensor": [[0.07, 0.01, 0.02], [-0.23, 0.56, -0.02], [-0.04, 0.1, 0.18]]}, {"site": "C2", "mean": 0.26, "tensor": [[0.54, 0.01, -0.24], [0.16, -0.01, -0.09], [-0.04, -0.02, 0.25]]}, {"site": "Cl", "mean": -1.12, "tensor": [[-0.88, -0.15, 0.14], [-0.2, -1.04, -0.09], [0.1, -0.1, -1.43]]}]}, "structure": {"cell": {"a": 9.336, "b": 12.829, "c": 6.363, "beta": 91.49}, "sites": [["N", "8f", 0.1484, 0.1703, 0.4277], ["H", "8f", -0.0072, 0.2768, 0.5236], ["H", "8f", 0.1078, 0.3226, 0.326], ["H", "8f", 0.145, 0.1307, 0.5675], ["H", "8f", 0.168, 0.41, 0.6646], ["H", "8f", 0.1969, 0.2874, 0.7862], ["Fe", "4e", 0, 0.072, 0.25], ["C", "8f", 0.1035, 0.2783, 0.4724], ["C", "8f", 0.2008, 0.3296, 0.6375], ["Cl", "8f", 0.1475, 0.0721, 0.9266]], "relaxed_in": "r²SCAN+rVV10", "starting_structure": "a measured one from the Crystallography Open Database"}, "ground_state": {"method": "r²SCAN+rVV10", "program": "dft", "energy_above_hull_meV_per_atom": 138, "magnetic_order": "ferromagnetic", "kind_of_order_is_decided_in_this_method": false}, "notes_on_the_results": {"notes": ["Where the gap without exact exchange is narrow or closed, as it is here, HSE06's electronic permittivity can be far off.", "The remaining notes are on the crystal's structure and ground state.", "The magnetic order is undecided, since an order that lay near or below parallel spins in rougher runs has no final run on this structure."]}, "run_times": {"this_property": ["HSE06 single point (38 atoms, 24 k-points, spin-polarised): 2.6 min on 16 vCPUs (Intel Xeon).", "HSE06 DFPT permittivity and Born charges with their ground state (38 atoms, 24 k-points, further k-points of its own for the field's response, spin-polarised): 10 min on 32 vCPUs (Intel Xeon).", "Together these used 6.1 vCPU-hours."]}}